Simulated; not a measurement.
{"formula": "KCeCu2P2", "space_group": "P-3m1", "property": "magnetic ground state among collinear orders", "method": {"name": "r²SCAN", "program": "dft", "known_error": "On compounds of Ce, Yb and the actinides in our tests, it told rightly whether a magnet has a net moment or is an antiferromagnet in 29 of 41, and gave moments to 30 of 43 that have no magnetic order. Its competing phases and elements may have used any of our builds. Put on one zero, their energies agreed within 0.13 meV per atom in nine of ten, but about one magnetic run in fifty ended in another state."}, "notes": ["The moments are spins alone, and a site's is that within a sphere whose radius is about 0.4 of its atom's shortest bond.", "The polarisation is averaged over about 0.1 eV.", "r²SCAN leaves the 4f electron of trivalent Ce at the Fermi level, which can make an insulator a metal. A partly filled 4f shell has several states in r²SCAN, and a calculation can end in one that is up to 0.1 eV per atom above the lowest.", "r²SCAN can give a metal moments that are too large, or that the real one lacks, and can choose the wrong order.", "The moment on Ce is the spin alone, without the orbital moment, which opposes the spin and is usually larger."], "caution": "Some of these results are doubtful; see the notes after them.", "structure": {"cell": {"a": 4.055, "c": 8.856}, "sites": [["K", "1a", 0, 0, 0], ["Ce", "1b", 0, 0, 0.5], ["Cu", "2d", "1/3", "2/3", 0.2762], ["P", "2d", "1/3", "2/3", 0.7135]], "relaxed_in": "r²SCAN", "starting_structure": "a calculated one from the Alexandria database"}, "values": {"magnetic_order": "ferromagnetic", "kind_of_order_is_decided_in_this_method": false, "net_moment_μB_per_formula_unit": 1.0, "magnetisation_T": 0.092, "site_moments_μB": {"Ce": 0.89}, "list_of_orders": [{"order": "parallel spins", "energy_meV_per_magnetic_atom": 0}, {"order": "spins opposed in none of the Ce–Ce pairs at 4.06 Å, none at 7.02 Å and all at 8.86 Å", "energy_meV_per_magnetic_atom": 0.0}, {"order": "spins opposed in 2/3 of the Ce–Ce pairs at 4.06 Å, 2/3 at 7.02 Å and all at 8.86 Å", "energy_meV_per_magnetic_atom": 6.4}, {"order": "spins opposed in 2/3 of the Ce–Ce pairs at 4.06 Å, 2/3 at 7.02 Å and none at 8.86 Å", "energy_meV_per_magnetic_atom": 6.4}]}, "ground_state": {"method": "r²SCAN", "program": "dft", "energy_above_hull_meV_per_atom": 0}, "notes_on_the_results": {"notes": ["By their coarse meshes of k-points, the list's energies can be several meV off.", "The magnetic order is undecided, since the lowest states are too close to rank with confidence. One of them has opposed spins and no net moment, and the values are for another.", "This is the lowest state found from six collinear starts. The list's distances and energies, per Ce, are from rougher runs with fewer k-points, on the structure relaxed from parallel spins. With the full k-points, and relaxed only where that promised a gain, the best other state lies within 0.1 meV per Ce of it. The list leaves out further states, from +7.4 up."]}}